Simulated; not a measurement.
{"material": "amorphous SiO₂/largely crystalline HfO₂ with an oxide layer of 75% Ho and 25% Ce", "family": "dipole layers between amorphous silica and largely crystalline hafnia", "design": {"dopant": "Ho", "codopant": "Ce", "share": 25}, "added_cations_1e14_per_cm2": {"Ce": 1.81, "Ho": 5.44}, "method": "Learned potentials made this structure. NEP89 quenched the two films, and PET-MAD relaxed them, and then, with every mass set to 25 u, melted the middle of the stack at 5000 K, held it at 3200 K for 4.5 ps, cooled it to 1400 K in 9 ps and then to 100 K, and relaxed it. r²SCAN in our DFT code at 500 eV (PAW, Γ point, dipole correction) then relaxed it for up to 12 steps, towards 0.12 eV/Å. Atoms tagged 0 stayed where the potentials put them, and those tagged 2 moved as one body. The undoped stacks' and crystalline oxides' values were calculated beforehand in our DFT code, with the same PAW files. A threshold shift is the vacuum step of a blank, which is the same stack with a layer of HfO₂, less this stack's. The learned potential is poor for open 4f shells, so it melted Y in place of Ho, and only the DFT relaxation tells the two apart. There Ho is trivalent, with its 4f electrons held in the core, so their levels are left out of the gap.", "check_against_measurements": "This method missed its check: for six elements, differences between mean shifts were 0.32 V off, where 0.25 was allowed and predicting no change gives 0.44. That supports a large change's direction, and not its size. The other quantities are unchecked. No measured shift was compared for Ce. No measured shift was compared for Ho.", "limits": "There is no silicon channel, gate metal or fixed charge, and the layer was put at the interface by hand. The potentials have no explicit long-range electrostatics. PET-MAD's energies favour large dipoles more than r²SCAN's do, so it probably exaggerates differences between layers. The slab's free faces can set its gap. The melt's height is fixed by an assumed volume for each oxide, which the added thickness mostly repeats.", "note": "This is one small glass. Its step scatters from glass to glass by 0.6 to 1.2 V, depending on the layer, so only the mean of many is a prediction. A state's shares are as our DFT code divides it among the atoms, and another division would give other shares.", "caution": "Some of these results are doubtful; see the notes after them.", "zero_of_the_shifts": "The blank only adds HfO₂ to HfO₂, which should shift nothing, yet its vacuum step lies 0.26 ± 0.05 V from that of the stack with no layer, for an unknown cause. So the zero of these shifts is unsure by about that much, and those from the blank were mostly more negative than the measured ones.", "threshold_shift_of_all_cells_V": {"mean": -0.411, "standard_error": 0.067, "cells": 126, "mean_from_the_stack_with_no_layer": -0.133}, "r2SCAN": {"vacuum_step_hafnia_less_silica_eV": -1.705, "slab_gap_eV": 1.963, "highest_filled_state_shares": {"Si": 0.03, "O": 0.95, "Hf": 0.0, "Ce": 0.0, "Ho": 0.01}, "lowest_empty_state_shares": {"Si": 0.0, "O": 0.03, "Hf": 0.0, "Ce": 0.97, "Ho": 0.0}, "threshold_shift_V": 0.312, "largest_force_left_eV_per_angstrom": 1.177, "dopants": {"Ce": {"effective_coordination_number": 4.77, "oxygen_bond_angstrom": 2.23, "share_of_its_oxygens_on_Si": 0.0, "share_of_its_oxygens_on_Hf": 0.75}, "Ho": {"effective_coordination_number": 5.4, "oxygen_bond_angstrom": 2.254, "share_of_its_oxygens_on_Si": 0.42, "share_of_its_oxygens_on_Hf": 0.46}}, "Si_O_Si_bridges": 44, "oxygens_on_one_Si": 8, "O_O_bonds": 0}, "structure_from_the_learned_potentials": {"cell_angstrom": [10.5, 10.5, 29.0], "elements": "Si O O O O O O O O O Si Si O Si O O O O O Si O O Si Si Si O O Si O O O O O Si Si Si Si O O O Si O Si O O Si O Si O O O O O O O Si Si O O Si O Si Si O O Si O O O O O Si Hf Hf O Hf Hf O O O Hf O Hf O O O O O O O O O O O Hf Hf O O O O O O O O O O O Hf O O O Hf O Hf Hf O Hf O O Hf O Hf Hf O O Hf O O Hf O O Hf Hf O Hf O O O Hf O Hf O O Hf Ce O Ce O O O O O Ho O O O Ho Ho O O O O Ho Ho Ho", "tags": "010010000000111110100001100110100011110101010110101010110010011000011110111212122212222222211122112221121221121212111212122211122111212111121221111111111111111111111", "positions_angstrom": [[1.001, 0.464, 6.263], [0.89, 9.042, 9.978], [0.733, 9.462, 5.636], [10.414, 1.648, 5.921], [3.042, 8.138, 11.351], [9.079, 9.995, 8.6], [3.467, 5.588, 7.475], [7.79, 6.24, 5.275], [2.524, 7.428, 5.65], [0.857, 7.606, 7.588], [3.625, 1.691, 6.726], [9.263, 5.832, 5.857], [0.986, 3.121, 11.072], [4.55, 7.366, 11.201], [4.131, 1.485, 13.846], [6.795, 3.954, 11.902], [7.396, 6.62, 11.699], [1.061, 4.887, 7.824], [6.588, 10.462, 16.251], [0.24, 6.236, 8.217], [2.949, 3.075, 7.213], [9.174, 3.035, 7.954], [0.988, 7.881, 5.985], [7.853, 5.126, 11.281], [2.306, 4.054, 11.148], [4.939, 6.402, 5.326], [7.831, 2.153, 5.897], [0.654, 1.618, 11.604], [10.498, 6.22, 9.782], [4.55, 7.909, 7.407], [5.253, 2.185, 10.072], [6.599, 3.22, 7.954], [0.977, 0.293, 7.868], [2.572, 4.368, 8.087], [6.513, 2.367, 11.155], [0.129, 10.248, 9.158], [0.169, 5.971, 11.362], [7.582, 9.004, 10.45], [10.41, 6.859, 5.265], [5.598, 8.428, 12.075], [3.802, 6.824, 6.442], [7.839, 2.347, 10.187], [9.294, 2.764, 6.331], [7.907, 4.84, 9.682], [5.089, 1.95, 6.059], [7.28, 8.27, 11.868], [2.919, 4.188, 9.66], [7.906, 3.385, 8.932], [1.167, 9.603, 12.681], [3.947, 0.714, 7.96], [0.303, 7.44, 11.981], [9.305, 6.053, 7.482], [0.098, 0.892, 10.286], [6.349, 5.993, 7.437], [4.545, 6.046, 12.08], [2.861, 2.26, 13.23], [7.565, 9.588, 8.93], [6.233, 4.165, 5.5], [1.65, 5.419, 11.675], [6.339, 5.727, 5.83], [6.504, 0.295, 8.705], [5.008, 0.757, 9.217], [1.4, 8.576, 11.482], [2.498, 0.951, 5.815], [7.126, 8.416, 7.912], [6.422, 2.822, 6.367], [9.533, 4.225, 5.605], [9.398, 5.063, 11.885], [5.316, 7.228, 9.724], [2.256, 1.244, 12.076], [4.413, 10.226, 10.259], [5.906, 7.376, 8.142], [1.808, 3.071, 19.559], [7.083, 0.249, 18.271], [3.916, 3.947, 15.329], [8.759, 6.994, 23.306], [5.065, 8.267, 19.614], [1.755, 8.249, 21.722], [3.44, 9.524, 20.052], [1.758, 0.274, 21.917], [3.508, 9.661, 22.206], [5.257, 8.249, 21.724], [1.856, 8.315, 16.202], [0.011, 5.845, 23.73], [3.508, 3.038, 23.677], [8.758, 5.522, 21.92], [0.008, 8.284, 23.679], [5.256, 2.998, 21.721], [7.004, 3.037, 23.676], [7.007, 8.287, 23.682], [3.509, 0.598, 23.73], [1.777, 9.58, 17.928], [3.531, 4.27, 20.096], [5.176, 4.261, 18.037], [3.508, 4.409, 22.206], [0.008, 9.659, 22.208], [3.229, 1.424, 16.516], [9.501, 1.254, 15.634], [0.008, 3.036, 23.675], [7.007, 0.597, 23.735], [1.758, 2.999, 21.721], [7.002, 9.182, 19.839], [10.475, 3.841, 19.995], [3.508, 5.847, 23.733], [8.287, 6.807, 18.115], [8.757, 8.249, 21.724], [5.26, 0.273, 21.916], [10.317, 0.373, 17.291], [8.897, 9.499, 17.928], [5.257, 5.523, 21.917], [8.561, 4.061, 17.867], [7.007, 9.66, 22.21], [6.789, 3.442, 15.168], [1.759, 6.994, 23.304], [5.334, 2.903, 19.571], [0.426, 9.656, 15.716], [3.408, 0.443, 18.267], [8.757, 0.273, 21.921], [1.211, 1.664, 18.228], [5.258, 1.744, 23.304], [5.93, 6.411, 15.287], [8.758, 1.745, 23.306], [5.257, 6.994, 23.306], [7.006, 5.848, 23.73], [6.946, 1.624, 19.853], [2.298, 3.159, 16.119], [0.152, 6.953, 19.281], [0.008, 0.597, 23.731], [1.759, 1.746, 23.304], [3.524, 6.953, 20.035], [0.081, 9.379, 20.098], [1.751, 8.169, 19.568], [7.006, 4.41, 22.206], [8.806, 1.429, 18.257], [0.009, 4.41, 22.205], [4.962, 9.557, 18.061], [6.964, 4.174, 20.105], [2.455, 7.118, 17.788], [8.975, 8.163, 19.437], [1.76, 5.524, 21.914], [8.564, 3.009, 19.549], [3.504, 8.288, 23.676], [8.757, 2.998, 21.722], [3.718, 5.632, 18.515], [10.22, 5.614, 17.316], [3.366, 3.547, 12.307], [9.086, 3.286, 14.989], [3.474, 1.79, 19.704], [0.63, 6.807, 15.876], [8.77, 5.24, 15.583], [2.191, 4.311, 17.931], [10.074, 1.542, 12.791], [4.472, 10.402, 12.285], [3.579, 8.657, 15.335], [5.389, 1.56, 17.958], [1.71, 2.653, 14.258], [6.9, 5.339, 17.024], [5.26, 4.948, 13.844], [0.337, 3.763, 16.168], [5.352, 6.943, 18.076], [8.095, 8.923, 13.062], [6.302, 1.24, 12.25], [5.507, 8.398, 16.121], [5.392, 1.849, 15.713], [9.846, 10.118, 13.814]]}, "structure_after_r2SCAN": {"cell_angstrom": [10.5, 10.5, 29.0], "elements": "Si O O O O O O O O O Si Si O Si O O O O O Si O O Si Si Si O O Si O O O O O Si Si Si Si O O O Si O Si O O Si O Si O O O O O O O Si Si O O Si O Si Si O O Si O O O O O Si Hf Hf O Hf Hf O O O Hf O Hf O O O O O O O O O O O Hf Hf O O O O O O O O O O O Hf O O O Hf O Hf Hf O Hf O O Hf O Hf Hf O O Hf O O Hf O O Hf Hf O Hf O O O Hf O Hf O O Hf Ce O Ce O O O O O Ho O O O Ho Ho O O O O Ho Ho Ho", "tags": "010010000000111110100001100110100011110101010110101010110010011000011110111212122212222222211122112221121221121212111212122211122111212111121221111111111111111111111", "positions_angstrom": [[1.001, 0.464, 6.263], [0.783, 9.285, 10.116], [0.733, 9.462, 5.636], [10.414, 1.648, 5.921], [2.893, 7.963, 11.072], [9.079, 9.995, 8.6], [3.467, 5.588, 7.475], [7.79, 6.24, 5.275], [2.524, 7.428, 5.65], [0.857, 7.606, 7.588], [3.625, 1.691, 6.726], [9.263, 5.832, 5.857], [0.8, 3.26, 11.062], [4.447, 7.231, 11.018], [4.157, 1.315, 13.153], [6.727, 4.087, 11.719], [7.31, 6.661, 11.569], [1.061, 4.887, 7.824], [7.145, 10.699, 15.371], [0.24, 6.236, 8.217], [2.949, 3.075, 7.213], [9.174, 3.035, 7.954], [0.988, 7.881, 5.985], [7.816, 5.198, 11.153], [2.165, 4.145, 11.098], [4.939, 6.402, 5.326], [7.831, 2.153, 5.897], [0.475, 1.701, 11.377], [10.507, 6.304, 9.787], [4.55, 7.909, 7.407], [5.295, 2.083, 10.184], [6.599, 3.22, 7.954], [0.977, 0.293, 7.868], [2.572, 4.368, 8.087], [6.554, 2.433, 11.194], [0.069, 10.376, 9.126], [0.086, 6.04, 11.376], [7.585, 9.074, 10.498], [10.41, 6.859, 5.265], [5.408, 8.313, 11.911], [3.802, 6.824, 6.442], [7.863, 2.39, 10.208], [9.294, 2.764, 6.331], [7.948, 4.887, 9.579], [5.089, 1.95, 6.059], [7.079, 8.268, 11.821], [2.838, 4.269, 9.652], [7.906, 3.385, 8.932], [1.547, 9.421, 12.752], [3.947, 0.714, 7.96], [0.156, 7.557, 11.956], [9.305, 6.053, 7.482], [-0.101, 1.177, 9.984], [6.349, 5.993, 7.437], [4.383, 5.932, 11.875], [2.836, 2.099, 12.733], [7.565, 9.588, 8.93], [6.233, 4.165, 5.5], [1.558, 5.501, 11.74], [6.339, 5.727, 5.83], [6.504, 0.295, 8.705], [4.998, 0.698, 9.264], [1.357, 8.527, 11.432], [2.498, 0.951, 5.815], [7.126, 8.416, 7.912], [6.422, 2.822, 6.367], [9.533, 4.225, 5.605], [9.309, 5.143, 11.847], [5.322, 7.127, 9.654], [2.029, 1.146, 11.641], [4.417, 10.128, 10.264], [5.906, 7.376, 8.142], [2.189, 3.321, 18.7], [7.502, 0.423, 17.443], [4.108, 3.82, 14.7], [9.146, 7.218, 22.399], [5.512, 8.426, 18.738], [2.143, 8.472, 20.815], [3.912, 9.73, 19.149], [2.146, 0.498, 21.009], [3.895, 9.884, 21.298], [5.645, 8.472, 20.817], [2.254, 8.532, 15.21], [0.399, 6.068, 22.822], [3.895, 3.261, 22.77], [9.146, 5.746, 21.013], [0.396, 8.508, 22.771], [5.644, 3.222, 20.813], [7.392, 3.26, 22.769], [7.395, 8.511, 22.774], [3.897, 0.821, 22.823], [2.271, 9.827, 17.079], [3.904, 4.504, 19.211], [5.488, 4.437, 17.151], [3.896, 4.633, 21.298], [0.396, 9.883, 21.301], [3.626, 1.364, 15.694], [9.745, 1.256, 15.322], [0.396, 3.26, 22.768], [7.395, 0.821, 22.828], [2.146, 3.223, 20.813], [7.385, 9.396, 19.054], [10.843, 4.09, 19.102], [3.896, 6.07, 22.826], [8.726, 6.792, 17.474], [9.145, 8.472, 20.817], [5.648, 0.497, 21.009], [10.797, 0.34, 16.889], [9.088, 9.527, 17.064], [5.644, 5.747, 21.01], [8.809, 3.867, 16.867], [7.395, 9.883, 21.303], [7.042, 3.64, 14.628], [2.147, 7.218, 22.397], [5.7, 3.114, 18.655], [0.55, 9.56, 15.266], [3.995, 0.599, 17.402], [9.145, 0.496, 21.014], [1.592, 1.974, 17.309], [5.646, 1.968, 22.397], [6.208, 6.523, 14.72], [9.145, 1.969, 22.398], [5.645, 7.218, 22.399], [7.394, 6.072, 22.823], [7.288, 1.844, 18.983], [2.495, 3.058, 15.509], [0.615, 7.233, 18.351], [0.396, 0.821, 22.824], [2.147, 1.97, 22.396], [3.885, 7.168, 19.135], [0.47, 9.696, 19.051], [2.206, 8.388, 18.624], [7.394, 4.634, 21.298], [9.372, 1.356, 17.934], [0.397, 4.634, 21.298], [5.55, 9.687, 17.146], [7.351, 4.41, 19.166], [2.921, 7.386, 16.811], [9.355, 8.296, 18.626], [2.148, 5.748, 21.007], [8.954, 3.16, 18.692], [3.892, 8.512, 22.768], [9.145, 3.222, 20.815], [4.095, 5.846, 17.598], [10.682, 5.906, 16.343], [3.285, 3.466, 12.017], [9.232, 3.322, 14.601], [3.862, 2.023, 18.775], [1.266, 6.92, 14.819], [9.102, 5.555, 14.953], [2.521, 4.54, 17.077], [9.947, 1.425, 12.561], [3.787, 9.886, 12.265], [4.114, 8.951, 14.462], [5.806, 1.708, 17.07], [1.74, 2.377, 13.855], [7.29, 5.488, 16.396], [5.438, 5.007, 13.51], [0.614, 3.975, 15.388], [5.821, 7.068, 17.327], [7.641, 8.843, 13.243], [6.637, 1.591, 12.516], [6.124, 8.64, 15.121], [5.731, 1.862, 14.692], [9.544, 10.221, 13.816]]}, "notes_on_the_results": {"known_limit": "Where our DFT code holds a lanthanide's 4f shell in the core, it uses pslibrary's PAW files with an added f projector. That projector was set by agreement with VASP, so a repeat in VASP isn't wholly independent. "}, "run_times": ["melt and quench of 2 cells with the learned potential PET-MAD, 64 runs (165 atoms): 2,097 to 5,542 s each on 4 vCPUs (AMD EPYC, Intel Xeon).", "r²SCAN relaxation in our DFT code, 128 runs (165 atoms): 341 to 6,477 s each on 16 vCPUs (AMD EPYC, Intel Xeon).", "HSE06 single point in our DFT code, 4 runs (165 atoms): 601 to 777 s each on 16 vCPUs (AMD EPYC)."]}